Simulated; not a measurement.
{"formula": "ZnCoSnO4", "space_group": "Imma", "property": "phonon spectrum", "method": {"name": "harmonic phonons by finite displacements in r²SCAN+U", "program": "The DFT code for the forces and phonopy 4.13 for the interpolation, with our own scripts for the force constants and sums", "known_error": "In our tests of r²SCAN on magnetic insulators, mostly with a U, the highest optical frequency at Γ, without any longitudinal shift, was typically 1% from the measured one and at worst 35% (17 crystals), and the entropy, which lacks the spins' part, up to 22% too low (4)."}, "notes": ["The force constants are from frozen waves at 5 distinct wavevectors, on a superlattice that is at least 11 Å across.", "The LO–TO splitting is from Born charges and ε∞ found by perturbation theory with PBEsol+U, on the crystal as relaxed in PBEsol+U, with a U of 3.32 eV on Co, so the longitudinal modes and the highest frequency are less sure than the rest.", "The optical frequencies at Γ are without the shift of the longitudinal modes.", "The sums over the modes are given whether or not the crystal survives to each temperature, and leave out anharmonicity, thermal expansion and the spins' part.", "An instability between the calculated wavevectors could be missed, as could a weak one to a uniform strain.", "The Debye temperature is that of a Debye spectrum with the same mean frequency, and can lie far from the usual one, which rests on the sound waves.", "The dispersion's lines are in the reciprocal axes of the conventional cell, and run from Γ up to the wave that doubles the primitive cell. A point with * is interpolated, which is least sure for the lowest branches, and can make a real mode imaginary. At ζ = 0 the longitudinal modes have their shift for that direction.", "Wavevectors q are in the reciprocal axes of the conventional cell.", "The values leave out spin–orbit coupling.", "The remaining notes are on the crystal's structure and ground state.", "In our tests on oxides, the gap in r²SCAN with a U missed measured ones by 0.5 eV on average, and was about as often too wide as too narrow.", "r²SCAN+U can choose the wrong magnetic order, or give one to a crystal that really has none."], "values": {"has_imaginary_modes": false, "highest_frequency_cm-1": 653, "optical_frequencies_at_gamma_cm-1": [113, 114, 120, 152, 158, 161, 165, 167, 169, 194, 205, 277, 279, 287, 289, 293, 327, 341, 342, 365, 375, 376, 390, 397, 405, 439, 445, 467, 483, 486, 500, 501, 517, 538, 557, 580, 602, 633, 644], "highest_longitudinal_frequency_at_gamma_cm-1": 653, "frequencies_at_zone_boundary_cm-1": {"q = (1/2, 0, 1/2)": [73, 79, 110, 118, 124, 142, 145, 158, 161, 169, 177, 182, 196, 226, 251, 262, 275, 305, 318, 342, 349, 351, 354, 369, 392, 393, 415, 457, 461, 462, 487, 504, 506, 508, 513, 519, 564, 578, 580, 590, 635, 650], "q = (0, 1/2, 1/2)": [83, 93, 96, 99, 108, 142, 150, 159, 180, 192, 192, 203, 207, 216, 232, 245, 258, 278, 315, 322, 333, 341, 358, 365, 418, 439, 440, 442, 465, 473, 478, 488, 488, 493, 521, 526, 536, 563, 623, 624, 626, 635], "q = (0, 0, 1)": [94, 104, 106, 123, 143, 145, 145, 155, 171, 189, 191, 192, 192, 214, 231, 242, 272, 282, 283, 314, 362, 375, 386, 386, 405, 407, 416, 454, 460, 461, 470, 500, 502, 504, 533, 538, 562, 582, 598, 607, 613, 635], "q = (1/2, 1/2, 0)": [103, 103, 110, 110, 148, 148, 154, 154, 166, 166, 194, 194, 215, 215, 236, 236, 281, 281, 309, 309, 362, 362, 367, 367, 410, 410, 446, 446, 467, 467, 492, 492, 500, 500, 541, 541, 556, 556, 607, 607, 621, 621]}, "dispersion_cm-1": {"(ζ, 0, 0)": {"ζ = 0": [0, 0, 0, 113, 115, 120, 152, 158, 165, 167, 169, 175, 194, 205, 279, 280, 287, 289, 293, 327, 342, 361, 375, 376, 390, 397, 405, 408, 439, 445, 467, 483, 486, 500, 517, 538, 557, 580, 600, 602, 633, 644], "ζ = 1/2*": [75, 94, 123, 128, 131, 137, 137, 146, 154, 164, 175, 185, 189, 233, 258, 261, 272, 302, 316, 340, 340, 353, 372, 381, 390, 393, 415, 441, 458, 470, 473, 493, 499, 523, 525, 526, 560, 571, 591, 613, 616, 641], "ζ = 1": [94, 104, 106, 123, 143, 145, 145, 155, 171, 189, 191, 192, 192, 214, 231, 242, 272, 282, 283, 314, 362, 375, 386, 386, 405, 407, 416, 454, 460, 461, 470, 500, 502, 504, 533, 538, 562, 582, 598, 607, 613, 635]}, "(0, ζ, 0)": {"ζ = 0": [0, 0, 0, 113, 114, 121, 152, 158, 161, 165, 167, 169, 194, 205, 277, 279, 287, 290, 293, 327, 341, 342, 365, 375, 376, 390, 405, 439, 445, 460, 483, 486, 500, 501, 517, 538, 557, 562, 602, 609, 633, 644], "ζ = 1/2*": [77, 98, 102, 112, 123, 144, 147, 167, 168, 171, 178, 195, 215, 220, 245, 253, 253, 279, 311, 319, 326, 350, 362, 375, 407, 431, 444, 447, 464, 470, 476, 485, 489, 493, 518, 526, 562, 576, 607, 617, 625, 633], "ζ = 1": [94, 104, 106, 123, 143, 145, 145, 155, 171, 189, 191, 192, 192, 214, 231, 242, 272, 282, 283, 314, 362, 375, 386, 386, 405, 407, 416, 454, 460, 461, 470, 500, 502, 504, 533, 538, 562, 582, 598, 607, 613, 635]}, "(0, 0, ζ)": {"ζ = 0": [0, 0, 0, 113, 114, 120, 152, 161, 162, 165, 167, 169, 195, 205, 277, 279, 289, 290, 293, 327, 341, 344, 365, 376, 390, 397, 405, 439, 445, 454, 467, 483, 488, 500, 501, 517, 538, 580, 602, 607, 644, 653], "ζ = 1/2*": [57, 66, 110, 111, 127, 127, 146, 150, 161, 170, 173, 183, 200, 206, 261, 271, 275, 279, 307, 323, 350, 352, 371, 382, 398, 399, 411, 446, 459, 459, 483, 486, 492, 506, 511, 518, 551, 574, 598, 605, 641, 646], "ζ = 1": [94, 104, 106, 123, 143, 145, 145, 155, 171, 189, 191, 192, 192, 214, 231, 242, 272, 282, 283, 314, 362, 375, 386, 386, 405, 407, 416, 454, 460, 461, 470, 500, 502, 504, 533, 538, 562, 582, 598, 607, 613, 635]}}, "density_of_states": {"bin_width_cm-1": 40, "percent_of_modes": [0, 2, 7, 11, 9, 6, 6, 6, 5, 7, 5, 9, 10, 5, 4, 7, 1]}, "mean_frequency_cm-1": 344, "mean_frequency_by_element_cm-1": {"Zn": 178, "Co": 217, "Sn": 212, "O": 451}, "debye_temperature_of_the_mean_frequency_K": 660, "widest_gap_cm-1": 0, "zero_point_energy_meV_per_atom": 64.0, "vibrational_free_energy_meV_per_atom": {"50 K": 64, "100 K": 63, "200 K": 54, "298 K": 38, "600 K": -48, "1000 K": -218}, "vibrational_entropy_J_per_K_mol_atoms": {"50 K": 1.0, "100 K": 4.4, "200 K": 12.2, "298 K": 19.2, "600 K": 34.4, "1000 K": 46.6}, "isochoric_heat_capacity_J_per_K_mol_atoms": {"50 K": 2.6, "100 K": 7.6, "200 K": 15.4, "298 K": 19.4, "600 K": 23.3, "1000 K": 24.3}, "isochoric_specific_heat_at_298_K_J_per_g_K": 0.443, "mean_on_site_force_constant_N_per_m": {"Zn": 145, "Co": 193, "Sn": 434, "O": 206}, "rms_displacement_along_one_axis_at_298_K_Å": {"Zn": 0.076, "Co": 0.071, "Sn": 0.06, "O": 0.073}, "rms_displacement_along_one_axis_at_0_K_Å": {"Zn": 0.041, "Co": 0.04, "Sn": 0.03, "O": 0.052}, "rms_displacement_by_axis_at_298_K_Å": {"Zn": {"a": 0.078, "b": 0.074, "c": 0.075}, "Co": {"a": 0.073, "b": 0.07, "c": 0.07}, "Sn": {"a": 0.067, "b": 0.053, "c": 0.06}, "O": {"a": 0.075, "b": 0.07, "c": 0.073}}}, "structure": {"cell": {"a": 5.982, "b": 6.237, "c": 8.691}, "sites": [["Zn", "4e", 0, 0.25, 0.6405], ["Co", "4c", 0.25, 0.25, 0.25], ["Sn", "4a", 0, 0, 0], ["O", "8h", 0, 0.016, 0.2344], ["O", "8i", 0.2333, 0.25, 0.0015]], "relaxed_in": "r²SCAN+U (U = 2.3 eV on Co)", "starting_structure": "a calculated one from the Alexandria database"}, "ground_state": {"method": "r²SCAN+U", "program": "dft", "energy_above_hull_meV_per_atom": 0, "magnetic_order": "antiferromagnetic"}, "notes_on_the_results": {"notes": ["The zone's boundary is listed only where a wave doubles the cell. The softest mode there has 53% of its kinetic energy on Sn, 19% on Zn, 17% on O and 11% on Co.", "The spectrum has no gap wider than 6 cm⁻¹.", "The forces are those of its calculated antiferromagnetic order at 0 K."]}, "run_times": {"this_property": ["r²SCAN+U single point, 65 runs (spin-polarised): from 22 s (28 atoms, 96 k-points) to 2.5 min (56 atoms, 48 k-points) on 16 vCPUs, summing to 82 min.", "PBEsol+U single point, 2 runs (28 atoms, 36 k-points, spin-polarised): 18 to 20 s each on 4 vCPUs (AMD EPYC).", "PBEsol+U single point, 2 runs (28 atoms, spin-polarised): 13 s (120 k-points) and 22 s (192 k-points) on 16 vCPUs (AMD EPYC).", "PBEsol+U search for the lowest filling of the orbitals (28 atoms, 8 k-points, spin-polarised, light settings): 1.9 min on 4 vCPUs (AMD EPYC).", "PBEsol+U relaxation (28 atoms, 72 k-points, spin-polarised, 5 steps): 19 s on 16 vCPUs (AMD EPYC).", "PBEsol+U single point with band energies, 2 runs (28 atoms, 120 k-points, spin-polarised): 21 s (bands at 4 k-points) and 35 s (bands at 102 k-points) on 16 vCPUs.", "PBEsol+U DFPT permittivity and Born charges with their ground state (28 atoms, 120 k-points, further k-points of its own for the field's response, spin-polarised): 7.8 min on 16 vCPUs (AMD EPYC).", "phonopy, phonon spectrum and thermal properties from given force constants (14 atoms): 5 s on 4 vCPUs (AMD EPYC).", "phonopy, phonon density of states from given force constants (14 atoms): 3 s on 4 vCPUs (AMD EPYC).", "phonopy, phonon dispersion from given force constants (14 atoms): 2 s on 4 vCPUs (AMD EPYC).", "Together these used 25 vCPU-hours."]}}